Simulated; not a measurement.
{"formula": "Tl3FeF6", "space_group": "P2_1/c", "property": "refractive index and optical absorption", "method": {"name": "r²SCAN+U by independent particles, moved to HSE06's gap, without excitons, local fields, phonons or spin–orbit coupling", "program": "dft", "known_error": "We have no test on magnets, and in our tests on 54 other crystals with direct gaps over 1.2 eV, it missed the refractive index measured below the gap by 3% on average."}, "notes": ["In a magnet one shift for all transitions is crude, and those within an ion's own shell, which colour many such crystals, are missing. If p, d or f levels of Tl form a band edge, spin–orbit coupling mixes them, which can brighten a weak or forbidden transition, though not one that parity forbids.", "The onsets share the error of HSE06's gap. In our tests on 44 magnetic insulators of 3d metals, HSE06 missed the measured gap, mostly an edge of absorption, by 0.7 eV on average, and was usually too wide.", "The remaining notes are on the crystal's structure and ground state.", "In our tests on five chlorides and bromides, the gap in r²SCAN with a U was up to 1.5 eV too narrow. We have tested no fluoride, whose gap may be several eV too narrow.", "r²SCAN+U can choose the wrong magnetic order, or give one to a crystal that really has none."], "structure": {"cell": {"a": 6.825, "b": 5.936, "c": 11.443, "beta": 128.75}, "sites": [["Tl", "2a", 0, 0, 0], ["Tl", "4e", 0.252, 0.0127, 0.7575], ["Fe", "2d", 0.5, 0, 0.5], ["F", "4e", 0.2018, 0.549, 0.7934], ["F", "4e", 0.352, 0.6768, 0.0703], ["F", "4e", 0.3583, 0.2215, 0.0097]], "relaxed_in": "r²SCAN+U (U = 2.5 eV on Fe)", "starting_structure": "a calculated one from the Alexandria database"}, "values": {"refractive_index_at_long_wavelengths": 1.85, "electronic_permittivity": 3.42, "refractive_index_at_589_nm": 1.9, "refractive_index_at_589_nm_by_polarisation": {"along a": 1.86, "perpendicular to the ab plane": 1.9, "along b": 1.93}, "birefringence_at_long_wavelengths": 0.057, "birefringence_at_589_nm": 0.069, "abbe_number": 24, "onset_of_direct_absorption_at_1_per_μm_eV": 4.07, "onset_above_band_gap_eV": 0.07, "onset_of_direct_absorption_at_10_per_μm_eV": 4.58, "direct_absorption_at_589_nm_per_μm": 0, "efficiency_of_an_ideal_solar_cell_0.5_μm_thick_by_direct_absorption_percent": 0.0}, "ground_state": {"method": "r²SCAN+U", "program": "dft", "energy_above_hull_meV_per_atom": 0, "magnetic_order": "antiferromagnetic"}, "notes_on_the_results": {"notes": ["Every transition is moved up by 0.85 eV, which makes the least direct gap 4.00 eV, as in HSE06. That is also its band gap.", "The transition across r²SCAN+U's least direct gap is weak: its Kane energy 2|p|²/m is 0.04 eV, as a mean over polarisations. That is summed over the 2 transitions within about 0.03 eV of the lowest. The first transition at that point whose mean Kane energy is 1 eV or more lies 1.68 eV higher.", "The polarisations' onsets lie close together: their spread, from where one reaches 1 per μm to where all do, is 0.05 eV.", "Up to 11 eV, the mean ε₂, smoothed by 0.1 eV, has peaks of 0.79 at 4.6 eV, 4.4 at 6.4 eV, 4.5 at 7.2 eV and 4.0 at 8.4 eV."]}, "run_times": {"this_property": ["HSE06 single point with band energies (40 atoms, 8 k-points, bands at 6 k-points, spin-polarised): 2.0 min on 32 vCPUs (Intel Xeon).", "r²SCAN+U single point with independent-particle optics (40 atoms, 60 k-points, 30-point k-mesh for the optics, 356 bands, k·p interpolation between the k-points, spin-polarised): 2.0 min on 16 vCPUs (AMD EPYC).", "r²SCAN+U single point with independent-particle optics (40 atoms, 60 k-points, 1 k-point for the optics, 89 empty bands, spin-polarised): 1.8 min on 16 vCPUs (AMD EPYC).", "Together these used 2.1 vCPU-hours."]}}